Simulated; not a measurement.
{"formula": "UTcS3", "space_group": "Pnma", "property": "band gap", "method": {"name": "HSE06, without phonons or spin–orbit coupling", "program": "dft", "known_error": "We have no test on such magnets, and in our tests on four magnetic dioxides of actinides HSE06 missed the measured gap by 0.3 eV on average."}, "notes": ["The least direct gap is taken within one spin.", "HSE06's band edges were sought on its k-mesh, at points where the ground state's bands lie at or near their edges, and where its own levels pointed to a narrower gap. So a place that symmetry doesn't fix is usually taken from those bands, and is only rough.", "HSE06 with spin–orbit coupling isn't set up here for magnets.", "Spin–orbit coupling, which is left out, splits a partly filled f shell, and may change this gap markedly.", "Coordinates of k are in the reciprocal axes of the conventional cell.", "The remaining notes are on the crystal's structure and ground state.", "A partly filled 5f shell has several states in r²SCAN, and a calculation can end in one that is up to 0.1 eV per atom above the lowest, with another gap and another ranking of the magnetic orders.", "The ground state's moments on uranium are the spins alone, without the orbital moments that spin–orbit coupling brings. The real moments on uranium, and their order, may be quite different, or they may vanish.", "r²SCAN puts the filled 5f levels of uranium too high and the empty ones too low, which can close a gap, and then makes its magnetic order unreliable.", "r²SCAN can give a metal moments that are too large, or that the real one lacks, and can choose the wrong order."], "caution": "Some of these results are doubtful; see the notes after them.", "values": {"band_gap_eV": 0.4, "gap_type": "indirect", "valence_top_at": "near k = (0, 0.33, 0.33)", "conduction_bottom_at": "near k = (0.24, 0, 0.22)", "least_direct_gap_eV": 0.48, "least_direct_gap_at": "near k = (0, 0.32, 0.39)", "band_gap_with_spin_orbit_eV": null}, "structure": {"cell": {"a": 7.058, "b": 8.88, "c": 5.882}, "sites": [["U", "4c", 0.1088, 0.25, 0.4334], ["Tc", "4a", 0, 0, 0], ["S", "4c", 0.4503, 0.25, 0.6443], ["S", "8d", 0.1861, 0.5578, 0.6529]], "relaxed_in": "r²SCAN", "starting_structure": "a guess, made by putting other elements into another crystal's structure, and relaxing or resizing it with learned potentials"}, "ground_state": {"method": "r²SCAN", "program": "dft", "energy_above_hull_meV_per_atom": 35, "band_gap_eV": 0.0, "band_gap_with_spin_orbit_eV": 0.0, "magnetic_order": "ferrimagnetic"}, "notes_on_the_results": {"notes": ["Both edges belong to the majority spin.", "HSE06 can hold up moments and open a false gap in a compound of a 4d or 5d metal that is really a metal, as many ruthenates and molybdates are."]}, "run_times": {"this_property": ["HSE06 single point with band energies, 4 runs (20 atoms, 54 k-points, spin-polarised): from 54 min (bands at 13 k-points) to 86 min (bands at 21 k-points) on 16 vCPUs (Intel Xeon), summing to 4.8 h.", "HSE06 single point with band energies (20 atoms, 54 k-points, bands at 13 k-points, spin-polarised): 17 min on 32 vCPUs (Intel Xeon).", "PBEsol+U single point, 6 runs (20 atoms, 8 k-points, spin-polarised): 36 s to 2.3 min each on 4 vCPUs (Intel Xeon), summing to 7.2 min.", "PBEsol+U search for the lowest filling of the orbitals (20 atoms, 8 k-points, spin-polarised, light settings): 2.6 min on 4 vCPUs (Intel Xeon).", "Together these used 86 vCPU-hours."]}}